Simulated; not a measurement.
{"formula": "C14H14MoO6", "space_group": "P-1", "property": "electric field gradients and quadrupole couplings", "method": {"name": "r²SCAN+rVV10", "program": "dft", "known_error": "In our tests on 74 crystals, 83 quadrupole couplings of various elements lay typically 10% from the measured ones, and within 25% four times in five, though small ones can be far off."}, "notes": ["The gradients are for atoms at rest. Vzz is the tensor's principal value of largest size. A coupling is the size of eQVzz/h, for the isotope's tabulated quadrupole moment Q (Stone, IAEA, INDC(NDS)-0833, 2021). A site's number counts its element's sites in the structure's order.", "Our tests had no ²H. Where water or a CH₃, NH₃ or NH₄ group turns, a measured coupling is an average, and can be far smaller.", "The remaining notes are on the crystal's structure and ground state.", "In a crystal of molecules, the gap in r²SCAN+rVV10 was typically 35 to 45% narrower than by G₀W₀ in our tests."], "caution": "Some of these results are doubtful; see the notes after them.", "values": {"sites": {"Mo": {"Vzz_1e21_V_per_m2": 7.99, "asymmetry": 1.0, "isotope": "95Mo", "quadrupole_coupling_size_MHz": 4.25, "highest_NQR_line_MHz": 1.12}, "H1": {"Vzz_1e21_V_per_m2": 2.81, "asymmetry": 0.05, "isotope": "2H", "quadrupole_coupling_size_MHz": 0.194, "highest_NQR_line_MHz": 0.148}, "H2": {"Vzz_1e21_V_per_m2": 2.86, "asymmetry": 0.08, "isotope": "2H", "quadrupole_coupling_size_MHz": 0.198, "highest_NQR_line_MHz": 0.152}, "H3": {"Vzz_1e21_V_per_m2": 2.76, "asymmetry": 0.08, "isotope": "2H", "quadrupole_coupling_size_MHz": 0.19, "highest_NQR_line_MHz": 0.147}, "H4": {"Vzz_1e21_V_per_m2": 2.69, "asymmetry": 0.09, "isotope": "2H", "quadrupole_coupling_size_MHz": 0.186, "highest_NQR_line_MHz": 0.144}, "H5": {"Vzz_1e21_V_per_m2": 2.85, "asymmetry": 0.08, "isotope": "2H", "quadrupole_coupling_size_MHz": 0.197, "highest_NQR_line_MHz": 0.152}, "H6": {"Vzz_1e21_V_per_m2": 2.79, "asymmetry": 0.04, "isotope": "2H", "quadrupole_coupling_size_MHz": 0.193, "highest_NQR_line_MHz": 0.146}, "H7": {"Vzz_1e21_V_per_m2": 2.89, "asymmetry": 0.04, "isotope": "2H", "quadrupole_coupling_size_MHz": 0.199, "highest_NQR_line_MHz": 0.151}, "H8": {"Vzz_1e21_V_per_m2": 2.9, "asymmetry": 0.05, "isotope": "2H", "quadrupole_coupling_size_MHz": 0.201, "highest_NQR_line_MHz": 0.153}, "H9": {"Vzz_1e21_V_per_m2": 2.76, "asymmetry": 0.04, "isotope": "2H", "quadrupole_coupling_size_MHz": 0.191, "highest_NQR_line_MHz": 0.145}, "H10": {"Vzz_1e21_V_per_m2": 2.75, "asymmetry": 0.09, "isotope": "2H", "quadrupole_coupling_size_MHz": 0.19, "highest_NQR_line_MHz": 0.147}, "H11": {"Vzz_1e21_V_per_m2": 2.78, "asymmetry": 0.03, "isotope": "2H", "quadrupole_coupling_size_MHz": 0.192, "highest_NQR_line_MHz": 0.145}, "H12": {"Vzz_1e21_V_per_m2": 2.95, "asymmetry": 0.04, "isotope": "2H", "quadrupole_coupling_size_MHz": 0.204, "highest_NQR_line_MHz": 0.155}, "H13": {"Vzz_1e21_V_per_m2": 2.69, "asymmetry": 0.09, "isotope": "2H", "quadrupole_coupling_size_MHz": 0.186, "highest_NQR_line_MHz": 0.144}, "H14": {"Vzz_1e21_V_per_m2": 2.77, "asymmetry": 0.09, "isotope": "2H", "quadrupole_coupling_size_MHz": 0.192, "highest_NQR_line_MHz": 0.148}, "C1": {"Vzz_1e21_V_per_m2": 4.87, "asymmetry": 0.06}, "C2": {"Vzz_1e21_V_per_m2": -5.91, "asymmetry": 0.15}, "C3": {"Vzz_1e21_V_per_m2": -6.01, "asymmetry": 0.14}, "C4": {"Vzz_1e21_V_per_m2": 1.54, "asymmetry": 0.62}, "C5": {"Vzz_1e21_V_per_m2": -3.51, "asymmetry": 0.89}, "C6": {"Vzz_1e21_V_per_m2": 2.78, "asymmetry": 0.3}, "C7": {"Vzz_1e21_V_per_m2": 2.98, "asymmetry": 0.22}, "C8": {"Vzz_1e21_V_per_m2": 3.0, "asymmetry": 0.27}, "C9": {"Vzz_1e21_V_per_m2": 2.64, "asymmetry": 0.47}, "C10": {"Vzz_1e21_V_per_m2": 2.63, "asymmetry": 0.3}, "C11": {"Vzz_1e21_V_per_m2": 1.57, "asymmetry": 0.25}, "C12": {"Vzz_1e21_V_per_m2": -3.11, "asymmetry": 1.0}, "C13": {"Vzz_1e21_V_per_m2": 2.9, "asymmetry": 0.44}, "C14": {"Vzz_1e21_V_per_m2": 5.0, "asymmetry": 0.03}, "O1": {"Vzz_1e21_V_per_m2": 15.6, "asymmetry": 0.41, "Vzz_axis": "at 34° to its shortest bond (to C)", "isotope": "17O", "quadrupole_coupling_size_MHz": 9.63, "highest_NQR_line_MHz": 2.8}, "O2": {"Vzz_1e21_V_per_m2": 1.01, "asymmetry": 0.78, "Vzz_axis": "towards a neighbouring C", "isotope": "17O", "quadrupole_coupling_size_MHz": 0.627, "highest_NQR_line_MHz": 0.172}, "O3": {"Vzz_1e21_V_per_m2": -0.85, "asymmetry": 0.54, "Vzz_axis": "at 83° to its shortest bond (to C)", "isotope": "17O", "quadrupole_coupling_size_MHz": 0.527, "highest_NQR_line_MHz": 0.15}, "O4": {"Vzz_1e21_V_per_m2": -14.1, "asymmetry": 0.16, "Vzz_axis": "at 89° to its shortest bond (to C)", "isotope": "17O", "quadrupole_coupling_size_MHz": 8.73, "highest_NQR_line_MHz": 2.61}, "O5": {"Vzz_1e21_V_per_m2": -14.5, "asymmetry": 0.08, "Vzz_axis": "at 89° to its shortest bond (to C)", "isotope": "17O", "quadrupole_coupling_size_MHz": 9.0, "highest_NQR_line_MHz": 2.7}, "O6": {"Vzz_1e21_V_per_m2": 15.7, "asymmetry": 0.4, "Vzz_axis": "at 34° to its shortest bond (to C)", "isotope": "17O", "quadrupole_coupling_size_MHz": 9.72, "highest_NQR_line_MHz": 2.83}}}, "structure": {"cell": {"a": 7.227, "b": 9.645, "c": 10.385, "alpha": 84.69, "beta": 77.59, "gamma": 74.7}, "sites": [["Mo", "2i", 0.1742, 0.286, 0.2316], ["H", "2i", -0.0165, 0.0765, 0.3822], ["H", "2i", 0.0919, 0.8547, 0.8403], ["H", "2i", 0.0761, 0.3058, 0.7519], ["H", "2i", 0.1061, 0.1185, 0.7342], ["H", "2i", 0.1315, 0.7607, 0.2494], ["H", "2i", 0.2392, 0.0233, 0.4034], ["H", "2i", 0.2638, 0.556, 0.0818], ["H", "2i", 0.3065, 0.517, 0.336], ["H", "2i", 0.3473, 0.0049, 0.155], ["H", "2i", 0.3469, 0.7795, 0.3774], ["H", "2i", 0.4002, 0.8836, 0.8641], ["H", "2i", 0.44, 0.3087, 0.9609], ["H", "2i", 0.4452, 0.1468, 0.6513], ["H", "2i", 0.4181, 0.3254, 0.6996], ["C", "2i", 0.0092, 0.2156, 0.7799], ["C", "2i", 0.012, 0.3226, 0.4051], ["C", "2i", 0.0633, 0.5955, 0.8199], ["C", "2i", 0.0633, 0.1327, 0.1219], ["C", "2i", 0.1236, 0.1419, 0.9779], ["C", "2i", 0.1363, 0.0685, 0.3392], ["C", "2i", 0.1987, 0.0577, 0.2012], ["C", "2i", 0.3408, 0.459, 0.1273], ["C", "2i", 0.3624, 0.4392, 0.2601], ["C", "2i", 0.4361, 0.3281, 0.0622], ["C", "2i", 0.473, 0.2944, 0.2778], ["C", "2i", 0.4677, 0.7755, 0.6006], ["C", "2i", 0.4813, 0.7735, 0.8457], ["C", "2i", 0.4959, 0.2447, 0.6274], ["O", "2i", 0.0328, 0.8038, 0.0787], ["O", "2i", 0.0819, 0.6546, 0.4897], ["O", "2i", 0.2013, 0.5203, 0.8518], ["O", "2i", 0.2905, 0.1073, 0.9147], ["O", "2i", 0.3575, 0.8947, 0.5951], ["O", "2i", 0.4512, 0.3077, 0.5031]], "relaxed_in": "r²SCAN+rVV10", "starting_structure": "a measured one from the Crystallography Open Database"}, "ground_state": {"method": "r²SCAN+rVV10", "program": "dft", "energy_above_hull_meV_per_atom": 267, "magnetic_order": "none"}, "notes_on_the_results": {"notes": ["By Löwdin's projections, O1's p orbital along the axis of Vzz holds 1.27 electrons, and the two across it 1.71 each on average; O5's p orbital along the axis of Vzz holds 1.81 electrons, and the two across it 1.48 each on average; O6's p orbital along the axis of Vzz holds 1.27 electrons, and the two across it 1.71 each on average. These counts move charge from anions to cations, so they compare only between sites with like neighbours, and to about 0.03 electron. In our tests such counts followed large changes of a gradient, but not always those of about 10%.", "Where the asymmetry is near 1, Vzz's sign and axis say little.", "The remaining notes are on the crystal's structure and ground state.", "Its volume ends 5% smaller than in the measured structure from which it began. The calculation leaves out thermal and zero-point expansion."]}, "run_times": {"this_property": ["r²SCAN+rVV10 single point with electric field gradients (70 atoms, 60 k-points): 37 s on 16 vCPUs (Intel Xeon).", "r²SCAN+rVV10 single point (70 atoms, 60 k-points): 75 s on 16 vCPUs (Intel Xeon).", "Together these used 30 vCPU-minutes."]}}